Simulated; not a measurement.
{"material": "amorphous SiO₂/largely crystalline HfO₂ with an oxide layer of 75% Yb and 25% Be", "family": "dipole layers between amorphous silica and largely crystalline hafnia", "design": {"dopant": "Be", "codopant": "Yb", "share": 75}, "added_cations_1e14_per_cm2": {"Be": 1.81, "Yb": 5.44}, "method": "Learned potentials made this structure. NEP89 quenched the two films, and PET-MAD relaxed them, and then, with every mass set to 25 u, melted the middle of the stack at 5000 K, held it at 3200 K for 4.5 ps, cooled it to 1400 K in 9 ps and then to 100 K, and relaxed it. r²SCAN in VASP at 420 eV (PAW, Γ point, dipole correction) then relaxed it for up to 12 steps, towards 0.12 eV/Å. Atoms tagged 0 stayed where the potentials put them, and those tagged 2 moved as one body. A threshold shift is the vacuum step of a blank, which is the same stack with a layer of HfO₂, less this stack's. The learned potential is poor for open 4f shells, so it melted Lu in place of Yb, and only the DFT relaxation tells the two apart. There Yb is trivalent, with its 4f electrons held in the core, so their levels are left out of the gap. Our DFT code has no PAW file of Eu, Gd or Yb with 4f in the core, so VASP calculated these cells. The undoped ones are our DFT code's.", "check_against_measurements": "This method missed its check: for six elements, differences between mean shifts were 0.32 V off, where 0.25 was allowed and predicting no change gives 0.44. That supports a large change's direction, and not its size. The other quantities are unchecked. No measured shift was compared for Be. No measured shift was compared for Yb.", "limits": "There is no silicon channel, gate metal or fixed charge, and the layer was put at the interface by hand. The potentials have no explicit long-range electrostatics. PET-MAD's energies favour large dipoles more than r²SCAN's do, so it probably exaggerates differences between layers. The slab's free faces can set its gap. The melt's height is fixed by an assumed volume for each oxide, which the added thickness mostly repeats.", "note": "This is one small glass. Its step scatters from glass to glass by 0.6 to 1.2 V, depending on the layer, so only the mean of many is a prediction. A state's shares are of its weight inside VASP's PAW spheres, and another division would give other shares.", "zero_of_the_shifts": "The blank only adds HfO₂ to HfO₂, which should shift nothing, yet its vacuum step lies 0.26 ± 0.05 V from that of the stack with no layer, for an unknown cause. So the zero of these shifts is unsure by about that much, and those from the blank were mostly more negative than the measured ones.", "threshold_shift_of_all_cells_V": {"mean": -0.31, "standard_error": 0.082, "cells": 125, "mean_from_the_stack_with_no_layer": -0.051}, "r2SCAN": {"vacuum_step_hafnia_less_silica_eV": -0.845, "slab_gap_eV": 4.14, "highest_filled_state_shares": {"O": 0.91, "Si": 0.0, "Hf": 0.09, "Be": 0.0, "Yb": 0.0}, "lowest_empty_state_shares": {"O": 0.16, "Si": 0.0, "Hf": 0.73, "Be": 0.01, "Yb": 0.1}, "threshold_shift_V": -1.009, "largest_force_left_eV_per_angstrom": 0.12, "dopants": {"Be": {"effective_coordination_number": 3.42, "oxygen_bond_angstrom": 1.577, "share_of_its_oxygens_on_Si": 0.43, "share_of_its_oxygens_on_Hf": 0.57}, "Yb": {"effective_coordination_number": 4.69, "oxygen_bond_angstrom": 2.175, "share_of_its_oxygens_on_Si": 0.54, "share_of_its_oxygens_on_Hf": 0.5}}, "Si_O_Si_bridges": 41, "oxygens_on_one_Si": 14, "O_O_bonds": 0}, "structure_from_the_learned_potentials": {"cell_angstrom": [10.5, 10.5, 29.0], "elements": "O O O O O O O O O O Si O O Si O Si O Si Si Si O O Si O Si Si O O O O O O O O O Si Si Si Si O O O O Si Si Si Si O O O O O O Si O Si Si Si O Si Si O O O Si O O O O O O O Hf O O Hf O O O Hf Hf O Hf O Hf Hf Hf Hf O Hf O O Hf O O O Hf Hf Hf O O O O O O O O O O O O Hf Hf O Hf Hf O O O Hf O O Hf O O O O O Hf O O O O O O Hf O O Hf O O O O Hf Be O O O O Yb O O Be Yb O Yb Yb Yb Yb O O O O", "tags": "0000001010011001100101110011100000010111111100110101001010111010101111111112112222111122112121221122222111122212112212111111212121221221221122221111111111111111111", "positions_angstrom": [[5.554, 1.892, 6.476], [6.562, 4.452, 5.968], [10.26, 9.547, 7.913], [0.335, 1.472, 9.032], [4.855, 10.169, 7.84], [3.696, 0.195, 5.5], [8.604, 5.679, 11.851], [0.95, 10.071, 5.586], [7.55, 7.186, 14.777], [6.982, 8.707, 7.941], [5.445, 3.518, 6.77], [1.922, 8.546, 12.723], [4.66, 1.329, 11.878], [2.313, 3.588, 6.404], [0.058, 5.784, 8.179], [3.479, 6.98, 9.615], [1.214, 5.848, 12.871], [0.138, 5.9, 6.564], [1.889, 1.726, 8.636], [1.978, 9.133, 11.191], [4.656, 7.613, 8.745], [2.444, 6.154, 8.692], [2.794, 3.678, 14.365], [8.061, 3.892, 10.045], [2.177, 0.62, 5.96], [10.296, 10.442, 9.242], [8.052, 3.007, 12.583], [3.249, 10.119, 11.089], [10.299, 3.68, 11.934], [8.821, 9.131, 5.883], [3.919, 3.954, 6.312], [5.776, 3.847, 8.36], [0.394, 7.495, 6.214], [2.238, 0.575, 7.568], [6.264, 9.827, 5.7], [5.384, 10.249, 11.677], [7.304, 8.705, 6.328], [3.043, 1.213, 11.409], [0.987, 5.952, 9.458], [1.52, 3.279, 15.328], [8.829, 0.068, 9.946], [6.275, 5.766, 10.181], [2.378, 8.018, 10.138], [1.251, 4.537, 12.008], [7.601, 5.665, 6.41], [6.919, 4.729, 9.164], [8.33, 9.946, 11.392], [4.951, 9.411, 12.96], [7.612, 5.646, 8.032], [3.929, 6.22, 10.96], [9.173, 5.46, 5.963], [8.256, 8.31, 11.15], [2.057, 3.175, 7.951], [10.387, 9.056, 6.37], [0.699, 9.815, 10.464], [5.102, 0.3, 6.356], [5.341, 5.628, 11.493], [5.566, 8.991, 8.706], [1.436, 4.728, 10.425], [9.29, 7.123, 11.541], [8.68, 4.08, 11.562], [7.103, 7.134, 5.873], [5.229, 4.142, 12.0], [1.957, 2.213, 5.537], [6.211, 6.474, 14.18], [1.336, 4.87, 6.054], [5.609, 9.502, 10.23], [3.128, 5.173, 14.976], [2.393, 3.657, 12.781], [10.49, 6.878, 10.437], [2.825, 1.864, 9.947], [6.954, 0.207, 11.866], [4.841, 4.894, 16.255], [10.092, 1.293, 17.471], [0.066, 4.868, 17.722], [1.227, 7.268, 21.968], [7.789, 4.672, 19.05], [6.515, 0.982, 17.801], [8.227, 5.902, 23.444], [9.977, 4.603, 23.073], [4.73, 2.019, 21.971], [4.73, 5.9, 23.44], [9.796, 5.776, 19.281], [8.694, 9.764, 19.388], [6.406, 3.122, 18.969], [0.906, 8.167, 17.642], [6.475, 9.852, 23.07], [6.48, 4.606, 23.071], [1.019, 9.687, 18.863], [6.864, 10.487, 19.464], [6.476, 8.379, 21.678], [1.9, 4.333, 19.688], [1.226, 2.017, 21.972], [1.101, 6.91, 19.686], [1.226, 8.708, 23.493], [8.225, 0.65, 23.447], [4.698, 1.273, 16.129], [10.294, 0.603, 19.319], [9.975, 9.854, 23.071], [2.978, 3.129, 21.687], [9.978, 3.129, 21.685], [8.224, 8.709, 23.49], [4.731, 3.459, 23.497], [2.948, 0.531, 15.049], [9.528, 7.504, 17.987], [5.053, 4.616, 19.408], [2.874, 1.658, 17.383], [4.724, 0.65, 23.443], [9.977, 8.379, 21.681], [2.977, 8.38, 21.681], [1.293, 1.847, 19.842], [8.227, 7.267, 21.966], [2.976, 5.908, 19.283], [6.741, 8.532, 18.568], [4.726, 7.268, 21.966], [2.978, 4.603, 23.073], [3.169, 4.475, 17.556], [1.228, 5.898, 23.441], [6.116, 4.89, 14.634], [6.329, 6.28, 19.296], [7.964, 1.8, 19.805], [5.856, 6.252, 17.31], [1.464, 5.248, 16.396], [2.451, 6.864, 17.464], [8.228, 3.46, 23.497], [8.217, 7.062, 19.912], [9.974, 5.85, 21.485], [9.975, 7.65, 12.929], [8.227, 2.017, 21.973], [4.796, 2.014, 19.785], [1.227, 3.457, 23.5], [2.97, 0.601, 21.486], [9.334, 10.299, 12.587], [2.977, 5.852, 21.487], [9.973, 0.601, 21.488], [2.94, 2.765, 19.084], [4.727, 8.708, 23.494], [6.474, 0.602, 21.487], [1.232, 1.024, 16.078], [4.59, 7.145, 19.862], [1.224, 0.649, 23.445], [6.479, 5.851, 21.483], [6.48, 3.13, 21.684], [2.976, 9.855, 23.071], [0.99, 7.305, 12.916], [10.092, 1.335, 14.891], [8.165, 9.481, 16.026], [0.483, 6.856, 15.725], [4.872, 9.768, 16.132], [8.255, 0.998, 16.125], [5.575, 3.214, 17.095], [5.977, 6.625, 12.601], [8.399, 8.29, 18.867], [9.481, 8.191, 14.95], [0.817, 9.492, 16.082], [3.642, 9.036, 14.444], [6.371, 8.318, 16.427], [10.244, 1.605, 12.864], [6.02, 2.726, 13.266], [4.174, 2.883, 14.713], [1.756, 1.261, 12.345], [6.426, 1.49, 15.033], [4.98, 7.245, 14.979]]}, "structure_after_r2SCAN": {"cell_angstrom": [10.5, 10.5, 29.0], "elements": "O O O O O O O O O O Si O O Si O Si O Si Si Si O O Si O Si Si O O O O O O O O O Si Si Si Si O O O O Si Si Si Si O O O O O O Si O Si Si Si O Si Si O O O Si O O O O O O O Hf O O Hf O O O Hf Hf O Hf O Hf Hf Hf Hf O Hf O O Hf O O O Hf Hf Hf O O O O O O O O O O O O Hf Hf O Hf Hf O O O Hf O O Hf O O O O O Hf O O O O O O Hf O O Hf O O O O Hf Be O O O O Yb O O Be Yb O Yb Yb Yb Yb O O O O", "tags": "0000001010011001100101110011100000010111111100110101001010111010101111111112112222111122112121221122222111122212112212111111212121221221221122221111111111111111111", "positions_angstrom": [[5.554, 1.892, 6.476], [6.562, 4.452, 5.968], [10.26, 9.547, 7.913], [0.335, 1.472, 9.032], [4.855, 10.169, 7.84], [3.696, 0.195, 5.5], [8.595, 5.632, 11.815], [0.95, 10.071, 5.586], [7.53, 7.204, 14.702], [6.982, 8.707, 7.941], [5.445, 3.518, 6.77], [1.887, 8.479, 12.707], [4.65, 1.301, 11.874], [2.313, 3.588, 6.404], [0.058, 5.784, 8.179], [3.472, 6.973, 9.591], [1.192, 5.769, 12.856], [0.138, 5.9, 6.564], [1.889, 1.726, 8.636], [1.955, 9.098, 11.19], [4.656, 7.613, 8.745], [2.449, 6.161, 8.645], [2.786, 3.654, 14.266], [8.054, 3.861, 10.012], [2.177, 0.62, 5.96], [10.296, 10.442, 9.242], [8.077, 2.957, 12.544], [3.218, 10.093, 11.095], [10.31, 3.636, 11.84], [8.821, 9.131, 5.883], [3.919, 3.954, 6.312], [5.776, 3.847, 8.36], [0.394, 7.495, 6.214], [2.238, 0.575, 7.568], [6.264, 9.827, 5.7], [5.376, 10.227, 11.683], [7.304, 8.705, 6.328], [3.026, 1.19, 11.409], [1.005, 5.95, 9.436], [1.494, 3.277, 15.209], [8.839, 0.076, 9.981], [6.285, 5.79, 10.153], [2.358, 7.994, 10.124], [1.26, 4.492, 11.943], [7.601, 5.665, 6.41], [6.919, 4.729, 9.164], [8.322, 9.883, 11.393], [4.914, 9.38, 12.949], [7.612, 5.646, 8.032], [3.915, 6.206, 10.933], [9.173, 5.46, 5.963], [8.246, 8.261, 11.09], [2.057, 3.175, 7.951], [10.387, 9.056, 6.37], [0.685, 9.791, 10.457], [5.102, 0.3, 6.356], [5.335, 5.625, 11.445], [5.566, 8.991, 8.706], [1.466, 4.712, 10.371], [9.28, 7.075, 11.498], [8.689, 4.041, 11.519], [7.103, 7.134, 5.873], [5.257, 4.126, 11.919], [1.957, 2.213, 5.537], [6.2, 6.46, 14.123], [1.336, 4.87, 6.054], [5.591, 9.508, 10.225], [3.13, 5.155, 14.862], [2.431, 3.616, 12.672], [10.496, 6.847, 10.422], [2.826, 1.843, 9.945], [6.955, 0.149, 11.877], [4.81, 4.882, 16.18], [10.069, 1.293, 17.351], [0.031, 4.93, 17.54], [1.167, 7.248, 21.801], [7.737, 4.652, 18.903], [6.472, 0.99, 17.679], [8.166, 5.882, 23.277], [9.917, 4.583, 22.906], [4.669, 1.999, 21.804], [4.669, 5.879, 23.273], [9.75, 5.793, 19.109], [8.645, 9.764, 19.234], [6.355, 3.109, 18.851], [0.855, 8.163, 17.492], [6.415, 9.832, 22.903], [6.419, 4.586, 22.904], [0.963, 9.677, 18.711], [6.81, 10.472, 19.321], [6.415, 8.359, 21.511], [1.842, 4.328, 19.534], [1.166, 1.997, 21.805], [1.039, 6.906, 19.523], [1.165, 8.688, 23.326], [8.165, 0.63, 23.28], [4.668, 1.259, 16.043], [10.247, 0.581, 19.18], [9.915, 9.833, 22.904], [2.918, 3.108, 21.52], [9.917, 3.109, 21.518], [8.164, 8.688, 23.323], [4.67, 3.439, 23.33], [2.914, 0.514, 14.968], [9.468, 7.52, 17.82], [5.013, 4.603, 19.263], [2.833, 1.683, 17.263], [4.663, 0.63, 23.276], [9.917, 8.359, 21.514], [2.917, 8.36, 21.514], [1.237, 1.83, 19.696], [8.166, 7.247, 21.799], [2.917, 5.906, 19.135], [6.686, 8.541, 18.447], [4.666, 7.247, 21.799], [2.918, 4.583, 22.906], [3.122, 4.504, 17.423], [1.167, 5.878, 23.274], [6.112, 4.867, 14.562], [6.286, 6.256, 19.156], [7.906, 1.78, 19.668], [5.852, 6.245, 17.186], [1.44, 5.284, 16.23], [2.41, 6.876, 17.317], [8.168, 3.44, 23.33], [8.171, 7.056, 19.752], [9.914, 5.83, 21.318], [9.955, 7.579, 12.887], [8.167, 1.996, 21.806], [4.737, 2.002, 19.645], [1.166, 3.437, 23.334], [2.909, 0.581, 21.319], [9.313, 10.183, 12.624], [2.917, 5.832, 21.32], [9.912, 0.581, 21.321], [2.878, 2.759, 18.972], [4.666, 8.687, 23.327], [6.414, 0.581, 21.32], [1.207, 1.031, 15.972], [4.537, 7.117, 19.706], [1.164, 0.628, 23.278], [6.418, 5.831, 21.316], [6.419, 3.11, 21.517], [2.915, 9.834, 22.904], [0.962, 7.226, 12.938], [10.071, 1.331, 14.792], [8.121, 9.527, 15.932], [0.486, 6.907, 15.56], [4.832, 9.758, 16.053], [8.227, 1.037, 16.033], [5.525, 3.208, 16.986], [5.974, 6.62, 12.548], [8.346, 8.298, 18.722], [9.446, 8.276, 14.837], [0.781, 9.506, 15.959], [3.587, 9.008, 14.418], [6.349, 8.338, 16.318], [10.178, 1.556, 12.767], [6.015, 2.74, 13.233], [4.156, 2.857, 14.63], [1.717, 1.236, 12.323], [6.384, 1.479, 14.962], [4.956, 7.218, 14.914]]}, "run_times": ["melt and quench of 2 cells with the learned potential PET-MAD, 64 runs (163 atoms): 3,358 to 9,322 s each on 4 vCPUs (AMD EPYC).", "r²SCAN relaxation in VASP, 128 runs (163 atoms): 1,114 to 22,033 s each on 16 vCPUs (AMD EPYC, Intel Xeon).", "HSE06 single point in VASP, 4 runs (163 atoms): 1,211 to 2,397 s each on 16 vCPUs (AMD EPYC, Intel Xeon)."]}